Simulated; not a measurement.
{"material": "amorphous Zr₇₃Mo₁₄W₁₃", "family": "amorphous metals", "design": {"base": "Zr", "second": "Mo", "second_percent": 14, "third": "W", "third_percent": 13, "fourth": null, "fourth_percent": 0}, "nominal_atomic_percent": {"Mo": 14.0, "W": 13.0, "Zr": 73.0}, "method": "One cell of this glass, which learned potentials quenched from the melt and DFT then relaxed. One cell's values scatter about the glass's. So fast a quench leaves more disorder than a real glass has, and the composition may really crystallise or unmix. VASP then calculated the cells in r²SCAN at one k-point, without spin. A cell counts as relaxed if no force is over 0.15 eV/Å. For the moduli, our DFT code relaxed the atoms of this cell further, to a tolerance of 0.01 eV/Å, in r²SCAN at one k-point, at VASP's volume and with spin treated as in VASP. Atoms moved by up to 0.41 Å, so the moduli are of a slightly different structure from the other values'. Our DFT code then relaxed the atoms again under each of six strains, at ±1%. A cell gives no moduli if an atom then moves by over 0.15 Å. One k-point is coarse for a metal, so a finer mesh could move the moduli either way. The moduli are Voigt's averages, an upper bound. Neighbours are counted within the mean of their solid-angle shells, and their means are over the atoms. The mean bond length averages each kind of bond's median. The formation energy is from the elements' crystals and molecules, whose runs had their own cutoff and k-meshes, with no correction.", "check_against_measurements": {"summary": "Against measurements on amorphous metals, this method's mean error, and its root-mean-square error in a change, were: density 3% high and 9% (31 cases); Young's modulus 9% low and 17% (58 cases, and 2 with no value). Over amorphous materials of all sorts, they were 1% high and 2% for 50 bond lengths, and 1% high and 13% for 53 coordination numbers. No formation energy or thermal conductivity was compared. Magnetisations were compared almost only for alloys rich in Fe, Co and Ni. The spins start parallel, so a dilute alloy can keep a moment here and really be no ferromagnet, as Co₄₅Y₅₅ did, with 0.12 T. Moduli for which DFT relaxed the atoms under strain, as here, weren't compared with measurements. In those that were, a learned potential proposed how the atoms shift, which relaxes them less fully, and so gives stiffer values. So this record's method is probably further below measured moduli, on average, than that comparison shows.", "properties": {"density": {"bar": "missed, with an error in a change of 9%, against a bar of 5.5% and 80% for predicting no change", "least_change_taken_as_resolved": "10%"}, "Young's modulus": {"bar": "unchecked", "least_change_taken_as_resolved": "22%"}}}, "atoms_in_the_cell": {"Mo": 14, "W": 13, "Zr": 73}, "density_g_per_cm3": 8.107, "youngs_modulus_gpa": 62.78, "mean_coordination": 12.44, "mean_bond_length_angstrom": 3.126, "formation_energy_ev_per_atom": 0.159, "bulk_modulus_gpa": 111.655, "shear_modulus_gpa": 22.321, "failures": [], "structure_from_the_learned_potential": {"cubic_cell_side_angstrom": 12.878, "positions_angstrom": {"Mo": [[11.122, 11.87, 0.372], [12.687, 2.162, 8.187], [2.021, 3.298, 12.561], [6.474, 5.348, 10.905], [2.982, 11.149, 9.799], [9.772, 0.826, 12.232], [10.621, 3.504, 3.504], [11.938, 10.711, 6.7], [9.307, 9.845, 1.16], [2.665, 9.081, 11.19], [1.607, 1.076, 0.84], [10.387, 7.577, 0.122], [3.496, 12.342, 3.325], [1.866, 7.646, 5.707]], "W": [[1.912, 2.428, 6.395], [2.549, 4.436, 4.613], [1.73, 8.972, 1.017], [9.847, 9.236, 5.89], [6.63, 0.135, 12.506], [10.966, 9.709, 11.472], [5.344, 0.504, 10.439], [12.854, 7.036, 1.528], [10.786, 5.588, 1.883], [9.172, 7.374, 7.606], [0.152, 8.131, 11.821], [4.315, 8.551, 0.576], [12.015, 9.572, 1.199]], "Zr": [[8.637, 0.016, 1.754], [7.972, 10.152, 3.646], [8.268, 8.029, 10.378], [1.26, 3.647, 9.921], [12.101, 5.198, 11.959], [8.853, 5.099, 9.114], [7.856, 2.856, 4.003], [4.297, 7.026, 5.739], [8.151, 5.809, 2.53], [10.478, 2.674, 10.042], [3.455, 11.303, 0.232], [9.47, 2.798, 6.958], [3.48, 0.141, 5.924], [1.132, 12.642, 8.249], [0.344, 4.023, 1.835], [1.386, 6.908, 9.51], [2.308, 6.235, 12.496], [11.115, 7.267, 9.854], [5.002, 7.582, 10.855], [7.348, 4.639, 6.307], [5.81, 7.964, 2.889], [4.686, 2.962, 11.669], [4.412, 1.019, 1.202], [0.322, 9.735, 9.229], [3.922, 5.112, 9.657], [7.489, 7.651, 5.391], [4.524, 3.957, 6.678], [12.318, 2.95, 5.386], [5.34, 10.256, 5.486], [0.974, 11.599, 2.299], [5.2, 11.868, 8.075], [8.783, 5.462, 12.272], [3.626, 1.829, 8.557], [5.38, 5.762, 0.545], [6.503, 3.145, 8.956], [3.466, 3.835, 1.9], [2.686, 6.742, 2.851], [12.475, 1.806, 12.092], [7.223, 8.143, 0.221], [6.245, 12.846, 3.76], [1.688, 5.16, 7.082], [10.802, 0.268, 7.383], [6.237, 6.545, 8.211], [0.324, 9.019, 3.901], [8.203, 11.6, 6.289], [10.0, 5.599, 5.341], [1.829, 1.699, 3.52], [6.997, 9.476, 8.075], [7.714, 2.565, 11.537], [8.052, 0.191, 9.369], [5.593, 10.519, 10.957], [0.22, 12.716, 5.245], [0.008, 5.886, 4.314], [0.719, 11.208, 11.96], [11.799, 1.053, 2.295], [11.341, 12.37, 10.19], [4.682, 2.313, 4.189], [6.619, 1.374, 6.62], [6.18, 10.845, 1.371], [9.989, 10.067, 8.654], [2.457, 0.743, 11.083], [10.306, 8.028, 3.247], [3.739, 8.887, 8.303], [8.567, 11.132, 11.717], [6.649, 3.027, 1.445], [11.711, 4.776, 8.035], [5.524, 5.106, 3.788], [10.857, 11.097, 3.606], [9.768, 0.852, 4.595], [3.43, 9.723, 3.235], [9.931, 3.111, 0.949], [1.967, 10.34, 6.277], [12.197, 7.868, 6.811]]}}, "structure_relaxed_by_dft": {"cubic_cell_side_angstrom": 12.864, "positions_angstrom": {"Mo": [[11.093, 11.909, 0.344], [12.764, 2.163, 8.329], [2.046, 3.239, 12.582], [6.426, 5.49, 10.824], [2.956, 11.151, 9.85], [9.595, 0.853, 12.145], [10.677, 3.494, 3.479], [11.964, 10.747, 6.762], [9.31, 9.859, 1.047], [2.641, 8.93, 11.155], [1.539, 0.983, 0.873], [10.387, 7.563, 0.063], [3.535, 12.304, 3.106], [1.685, 7.432, 5.742]], "W": [[1.9, 2.176, 6.311], [2.525, 4.438, 4.581], [1.704, 8.931, 1.033], [9.762, 9.292, 5.861], [6.845, 0.408, 12.499], [10.968, 9.738, 11.407], [5.414, 0.702, 10.401], [12.81, 6.978, 1.504], [10.737, 5.537, 1.876], [9.092, 7.417, 7.556], [0.158, 8.083, 11.789], [4.3, 8.41, 0.766], [11.977, 9.532, 1.189]], "Zr": [[8.683, 12.681, 1.809], [8.011, 10.19, 3.658], [8.339, 8.138, 10.475], [1.261, 3.89, 10.02], [12.042, 5.157, 11.955], [8.812, 5.11, 9.007], [7.883, 2.815, 4.027], [4.166, 7.028, 5.822], [8.099, 5.597, 2.557], [10.524, 2.736, 10.022], [3.381, 11.158, 0.269], [9.462, 2.808, 6.981], [3.536, 12.832, 5.82], [1.141, 12.571, 8.2], [0.384, 4.036, 1.815], [1.362, 6.987, 9.233], [2.306, 6.223, 12.471], [11.097, 7.183, 9.826], [5.238, 7.864, 11.031], [7.253, 4.62, 6.282], [5.799, 7.983, 3.097], [4.609, 3.078, 11.575], [4.375, 0.984, 0.997], [0.312, 9.69, 9.239], [3.906, 5.403, 9.658], [7.384, 7.544, 5.39], [4.474, 3.913, 6.638], [12.343, 2.9, 5.379], [5.513, 10.224, 5.557], [0.971, 11.507, 2.312], [5.288, 11.975, 8.132], [8.807, 5.536, 12.23], [3.44, 1.936, 8.525], [5.363, 5.712, 0.512], [6.394, 3.125, 8.87], [3.481, 3.746, 1.905], [2.671, 6.723, 2.848], [12.48, 1.808, 12.028], [7.363, 8.007, 0.618], [6.236, 12.813, 3.674], [1.623, 4.945, 7.056], [10.896, 0.399, 7.336], [6.283, 6.673, 8.256], [0.262, 8.942, 3.889], [8.277, 11.717, 6.348], [9.921, 5.55, 5.321], [1.853, 1.693, 3.508], [7.104, 9.658, 8.222], [7.695, 2.87, 11.453], [8.15, 0.357, 9.334], [5.488, 10.84, 10.974], [0.307, 12.566, 5.161], [12.771, 5.826, 4.32], [0.657, 11.161, 11.971], [11.829, 1.005, 2.266], [11.332, 12.412, 10.135], [4.711, 2.207, 4.152], [6.651, 1.354, 6.565], [6.153, 10.769, 1.364], [10.041, 10.07, 8.638], [2.501, 0.708, 11.039], [10.183, 7.997, 3.19], [3.885, 9.038, 8.363], [8.508, 11.122, 11.571], [6.667, 2.785, 1.501], [11.698, 4.725, 7.956], [5.392, 5.08, 3.796], [10.888, 11.038, 3.63], [9.843, 0.856, 4.543], [3.383, 9.639, 3.393], [9.895, 3.034, 0.955], [1.861, 10.117, 6.345], [12.064, 7.842, 6.773]]}}, "run_times": ["tight r²SCAN relaxation in our DFT code, 6 runs (100 atoms): 105 to 556 s each on 16 vCPUs (Intel Xeon).", "r²SCAN relaxations in our DFT code at a strain of each sign, 18 runs (100 atoms): 96 to 254 s each on 16 vCPUs (AMD EPYC, Intel Xeon)."]}